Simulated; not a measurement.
{"series": "Conducting liners and barriers", "what_changes": "the conductor", "about": "These values are gathered from the members' own records, and the series may have further members that aren't given here. A pair of members is compared in the methods that have both. The methods disagree on it if two put it in opposite orders, each by more than any stated margin, and it's otherwise too close to tell if one is within that margin. Signs are counted likewise. A percentage is null where the mean size is within the margin. Agreement between methods doesn't show that they're right.", "quantities": [{"quantity": "the mean ρλ at 295 K, in 1e-16 Ω m²", "methods_and_checks": ["Plane-wave PAW DFT in our DFT code, on perfect crystals, each at its functional's own 0 K lattice."], "members": [{"member": "Cu (fcc), as the reference", "r²SCAN": 6.57, "PBEsol": 6.52, "RPBE": 6.92, "r²SCAN with spin–orbit coupling": 6.58, "LAK": 6.59, "TASK": 6.57, "HSE06": 6.58, "r²SCAN in VASP": 6.57}, {"member": "HfN (rock salt)", "note": "In RPBE the program warned that its phonons hadn't converged with their meshes.", "r²SCAN": 6.58, "PBEsol": 6.47, "RPBE": 6.72, "r²SCAN with spin–orbit coupling": 6.75, "LAK": 6.63, "TASK": 6.6, "HSE06": 6.61}, {"member": "Mo2N (fcc metal with ordered N in half of its octahedral holes)", "note": "In r²SCAN, PBEsol, RPBE and r²SCAN with spin–orbit coupling the program warned that its phonons hadn't converged with their meshes. Its lattice has imaginary harmonic phonons at 295 K in r²SCAN, PBEsol, RPBE and r²SCAN with spin–orbit coupling, of up to 13i meV. Whether the real crystal keeps this structure wasn't calculated. In HSE06 the program warned of a possible lower state, with a gap or unpaired spins, though true metals can get that warning too. A search of the primitive cell found none.", "r²SCAN": 8.17, "PBEsol": 7.72, "RPBE": 7.99, "r²SCAN with spin–orbit coupling": 8.24, "LAK": 8.31, "TASK": 8.25, "HSE06": 8.46}, {"member": "Nb (bcc)", "note": "In r²SCAN, RPBE and r²SCAN with spin–orbit coupling the program warned that its phonons hadn't converged with their meshes.", "r²SCAN": 3.96, "PBEsol": 3.84, "RPBE": 4.02, "r²SCAN with spin–orbit coupling": 3.96, "LAK": 4.02, "TASK": 3.96, "HSE06": 4.04}, {"member": "Ta (bcc)", "r²SCAN": 4.33, "PBEsol": 4.12, "RPBE": 4.39, "r²SCAN with spin–orbit coupling": 4.36, "LAK": 4.54, "TASK": 4.41, "HSE06": 4.47, "r²SCAN in VASP": 4.33}, {"member": "Ta2N (anti-CdI2 type)", "r²SCAN": 9.68, "PBEsol": 10.1, "RPBE": 10.2, "r²SCAN with spin–orbit coupling": 10.5, "LAK": 9.63, "TASK": 9.62, "HSE06": 10.0}, {"member": "TaC (rock salt)", "note": "In r²SCAN, PBEsol, RPBE and r²SCAN with spin–orbit coupling the program warned that its phonons hadn't converged with their meshes.", "r²SCAN": 6.99, "PBEsol": 6.94, "RPBE": 7.1, "r²SCAN with spin–orbit coupling": 7.02, "LAK": 6.97, "TASK": 6.98, "HSE06": 7.0}, {"member": "TaN (WC type)", "r²SCAN": 240.0, "PBEsol": 180.0, "RPBE": 204.0, "r²SCAN with spin–orbit coupling": 675.0, "LAK": 293.0, "TASK": 266.0, "HSE06": 298.0, "r²SCAN in VASP": 280.0}, {"member": "TaN (rock salt)", "note": "In PBEsol and RPBE the program warned that its phonons hadn't converged with their meshes. Its lattice has imaginary harmonic phonons at 295 K in r²SCAN, PBEsol, RPBE and r²SCAN with spin–orbit coupling, of up to 39i meV. Whether the real crystal keeps this structure wasn't calculated.", "r²SCAN": 4.63, "PBEsol": 4.59, "RPBE": 4.73, "r²SCAN with spin–orbit coupling": 4.92, "LAK": 4.65, "TASK": 4.62, "HSE06": 4.62}, {"member": "Ti (hcp)", "note": "Its lattice has imaginary harmonic phonons at 295 K in r²SCAN, of up to 1.9i meV. Whether the real crystal keeps this structure wasn't calculated. In HSE06 the program warned of a possible lower state, with a gap or unpaired spins, though true metals can get that warning too. A search of the primitive cell found none.", "r²SCAN": 11.9, "PBEsol": 11.2, "RPBE": 11.9, "r²SCAN with spin–orbit coupling": 11.9, "LAK": 12.3, "TASK": 12.3, "HSE06": 13.3, "r²SCAN in VASP": 12.1}, {"member": "TiC (rock salt)", "r²SCAN": 23.3, "PBEsol": 23.4, "RPBE": 23.5, "r²SCAN with spin–orbit coupling": 23.3, "LAK": 23.0, "TASK": 23.4, "HSE06": 23.6}, {"member": "TiN (rock salt)", "r²SCAN": 6.01, "PBEsol": 5.95, "RPBE": 6.13, "r²SCAN with spin–orbit coupling": 6.0, "LAK": 6.0, "TASK": 6.0, "HSE06": 5.97, "r²SCAN in VASP": 6.01}, {"member": "W2N (fcc metal with ordered N in half of its octahedral holes)", "note": "In r²SCAN, PBEsol, RPBE and r²SCAN with spin–orbit coupling the program warned that its phonons hadn't converged with their meshes. Its lattice has imaginary harmonic phonons at 295 K in r²SCAN, PBEsol, RPBE and r²SCAN with spin–orbit coupling, of up to 7i meV. Whether the real crystal keeps this structure wasn't calculated. In HSE06 the program warned of a possible lower state, with a gap or unpaired spins, though true metals can get that warning too. A search of the primitive cell found none.", "r²SCAN": 8.79, "PBEsol": 8.13, "RPBE": 8.52, "r²SCAN with spin–orbit coupling": 9.18, "LAK": 8.94, "TASK": 8.9, "HSE06": 8.97}, {"member": "WC (WC type)", "r²SCAN": 28.1, "PBEsol": 24.7, "RPBE": 27.2, "r²SCAN with spin–orbit coupling": 31.6, "LAK": 36.5, "TASK": 29.5, "HSE06": 40.2}, {"member": "ZrN (rock salt)", "note": "In r²SCAN, RPBE and r²SCAN with spin–orbit coupling the program warned that its phonons hadn't converged with their meshes.", "r²SCAN": 6.68, "PBEsol": 6.58, "RPBE": 6.78, "r²SCAN with spin–orbit coupling": 6.72, "LAK": 6.69, "TASK": 6.69, "HSE06": 6.73}], "agreement": {"margin": 0.05, "PBEsol against r²SCAN": {"on_each_member's_sign": {"agree": 15, "disagree": 0}, "on_each_pair's_order": {"agree": 104, "disagree": 0, "too_close_to_tell": 1}, "mean_difference": -4.36, "mean_absolute_difference_as_percent_of_the_mean_size": 17.7, "mean_absolute_difference_in_changes_between_members_as_percent_of_their_mean_size": 23.4}, "RPBE against r²SCAN": {"on_each_member's_sign": {"agree": 15, "disagree": 0}, "on_each_pair's_order": {"agree": 103, "disagree": 1, "too_close_to_tell": 1}, "mean_difference": -2.37, "mean_absolute_difference_as_percent_of_the_mean_size": 10.4, "mean_absolute_difference_in_changes_between_members_as_percent_of_their_mean_size": 13.9}, "r²SCAN with spin–orbit coupling against r²SCAN": {"on_each_member's_sign": {"agree": 15, "disagree": 0}, "on_each_pair's_order": {"agree": 103, "disagree": 0, "too_close_to_tell": 2}, "mean_difference": 29.4, "mean_absolute_difference_as_percent_of_the_mean_size": 117.2, "mean_absolute_difference_in_changes_between_members_as_percent_of_their_mean_size": 159.5}, "LAK against r²SCAN": {"on_each_member's_sign": {"agree": 15, "disagree": 0}, "on_each_pair's_order": {"agree": 104, "disagree": 0, "too_close_to_tell": 1}, "mean_difference": 4.14, "mean_absolute_difference_as_percent_of_the_mean_size": 16.7, "mean_absolute_difference_in_changes_between_members_as_percent_of_their_mean_size": 22.2}, "TASK against r²SCAN": {"on_each_member's_sign": {"agree": 15, "disagree": 0}, "on_each_pair's_order": {"agree": 104, "disagree": 0, "too_close_to_tell": 1}, "mean_difference": 1.87, "mean_absolute_difference_as_percent_of_the_mean_size": 7.5, "mean_absolute_difference_in_changes_between_members_as_percent_of_their_mean_size": 10.1}, "HSE06 against r²SCAN": {"on_each_member's_sign": {"agree": 15, "disagree": 0}, "on_each_pair's_order": {"agree": 104, "disagree": 0, "too_close_to_tell": 1}, "mean_difference": 4.86, "mean_absolute_difference_as_percent_of_the_mean_size": 19.4, "mean_absolute_difference_in_changes_between_members_as_percent_of_their_mean_size": 25.4}, "r²SCAN in VASP against r²SCAN": {"on_each_member's_sign": {"agree": 5, "disagree": 0}, "on_each_pair's_order": {"agree": 10, "disagree": 0}, "mean_difference": 8.04, "mean_absolute_difference_as_percent_of_the_mean_size": 15.0, "mean_absolute_difference_in_changes_between_members_as_percent_of_their_mean_size": 16.8}}}, {"quantity": "the bulk's mean phonon-limited resistivity at 295 K, in µΩ cm", "methods_and_checks": [{"for": ["Cu (fcc), as the reference", "Nb (bcc)", "Ta (bcc)", "Ti (hcp)"], "about": "Plane-wave PAW DFT in our DFT code, on perfect crystals, each at its functional's own 0 K lattice. The linearised Boltzmann equation was solved with harmonic phonons and their couplings from density-functional perturbation theory. It leaves out thermal expansion, anharmonicity, defects, and scattering by other electrons or by spins. A mean resistivity is that of the mean conductivity. A mean free path is the Fermi surface's ρλ over the resistivity, unless it's weighted by the current. This method passed its lab check on elemental metals. At room temperature the main method differed from the measured phonon-limited resistivities of 7 nonmagnetic cubic metals by 8% on average (6 too low), and gave no value for one hexagonal one. In the one magnet, whose scattering by spins it leaves out, it was 55% too low. It differed from less certain values for Ru by 13% on average (all too low)."}, {"for": ["HfN (rock salt)", "Mo2N (fcc metal with ordered N in half of its octahedral holes)", "Ta2N (anti-CdI2 type)", "TaC (rock salt)", "TaN (WC type)", "TaN (rock salt)", "TiC (rock salt)", "TiN (rock salt)", "W2N (fcc metal with ordered N in half of its octahedral holes)", "WC (WC type)", "ZrN (rock salt)"], "about": "Plane-wave PAW DFT in our DFT code, on perfect crystals, each at its functional's own 0 K lattice. The linearised Boltzmann equation was solved with harmonic phonons and their couplings from density-functional perturbation theory. It leaves out thermal expansion, anharmonicity, defects, and scattering by other electrons or by spins. A mean resistivity is that of the mean conductivity. A mean free path is the Fermi surface's ρλ over the resistivity, unless it's weighted by the current. This method missed its lab check. At room temperature the main method differed from the measured phonon-limited resistivities of 10 compounds by a factor of 1.6 on average (7 too low). Studies of one compound can differ by 70%. It differed from 16 less certain values, most of which include defects' resistance, by a factor of 1.9 on average (15 too low)."}], "members": [{"member": "Cu (fcc), as the reference", "r²SCAN": 1.66, "PBEsol": 1.62, "RPBE": 1.87}, {"member": "HfN (rock salt)", "note": "In RPBE the program warned that its phonons hadn't converged with their meshes.", "r²SCAN": 15.3, "PBEsol": 10.7, "RPBE": 14.0, "r²SCAN with spin–orbit coupling": 16.1}, {"member": "Mo2N (fcc metal with ordered N in half of its octahedral holes)", "note": "In r²SCAN, PBEsol, RPBE and r²SCAN with spin–orbit coupling the program warned that its phonons hadn't converged with their meshes. Its lattice has imaginary harmonic phonons at 295 K in r²SCAN, PBEsol, RPBE and r²SCAN with spin–orbit coupling, of up to 13i meV. Whether the real crystal keeps this structure wasn't calculated."}, {"member": "Nb (bcc)", "note": "In r²SCAN, RPBE and r²SCAN with spin–orbit coupling the program warned that its phonons hadn't converged with their meshes.", "r²SCAN": 19.6, "PBEsol": 15.8, "RPBE": 17.6, "r²SCAN with spin–orbit coupling": 19.5}, {"member": "Ta (bcc)", "r²SCAN": 13.9, "PBEsol": 12.1, "RPBE": 14.0, "r²SCAN with spin–orbit coupling": 14.4}, {"member": "Ta2N (anti-CdI2 type)", "r²SCAN": 17.8, "PBEsol": 14.2, "RPBE": 17.1, "r²SCAN with spin–orbit coupling": 19.2}, {"member": "TaC (rock salt)", "note": "In r²SCAN, PBEsol, RPBE and r²SCAN with spin–orbit coupling the program warned that its phonons hadn't converged with their meshes.", "r²SCAN": 21.0, "PBEsol": 15.3, "RPBE": 18.4, "r²SCAN with spin–orbit coupling": 22.2}, {"member": "TaN (WC type)", "r²SCAN": 31.5, "PBEsol": 25.8, "RPBE": 32.1, "r²SCAN with spin–orbit coupling": 38.8}, {"member": "TaN (rock salt)", "note": "In PBEsol and RPBE the program warned that its phonons hadn't converged with their meshes. Its lattice has imaginary harmonic phonons at 295 K in r²SCAN, PBEsol, RPBE and r²SCAN with spin–orbit coupling, of up to 39i meV. Whether the real crystal keeps this structure wasn't calculated."}, {"member": "Ti (hcp)", "note": "Its lattice has imaginary harmonic phonons at 295 K in r²SCAN, of up to 1.9i meV. Whether the real crystal keeps this structure wasn't calculated.", "PBEsol": 48.3, "RPBE": 45.1}, {"member": "TiC (rock salt)", "r²SCAN": 11.5, "PBEsol": 12.1, "RPBE": 13.7}, {"member": "TiN (rock salt)", "r²SCAN": 16.4, "PBEsol": 13.7, "RPBE": 18.0}, {"member": "W2N (fcc metal with ordered N in half of its octahedral holes)", "note": "In r²SCAN, PBEsol, RPBE and r²SCAN with spin–orbit coupling the program warned that its phonons hadn't converged with their meshes. Its lattice has imaginary harmonic phonons at 295 K in r²SCAN, PBEsol, RPBE and r²SCAN with spin–orbit coupling, of up to 7i meV. Whether the real crystal keeps this structure wasn't calculated."}, {"member": "WC (WC type)", "r²SCAN": 12.6, "PBEsol": 10.8, "RPBE": 13.1, "r²SCAN with spin–orbit coupling": 15.2}, {"member": "ZrN (rock salt)", "note": "In r²SCAN, RPBE and r²SCAN with spin–orbit coupling the program warned that its phonons hadn't converged with their meshes.", "r²SCAN": 14.2, "PBEsol": 10.8, "RPBE": 13.9, "r²SCAN with spin–orbit coupling": 14.3}], "agreement": {"margin": 0.05, "RPBE against PBEsol": {"on_each_member's_sign": {"agree": 12, "disagree": 0}, "on_each_pair's_order": {"agree": 56, "disagree": 7, "too_close_to_tell": 3}, "mean_difference": 2.3, "mean_absolute_difference_as_percent_of_the_mean_size": 17.8, "mean_absolute_difference_in_changes_between_members_as_percent_of_their_mean_size": 22.9}, "r²SCAN against PBEsol": {"on_each_member's_sign": {"agree": 11, "disagree": 0}, "on_each_pair's_order": {"agree": 45, "disagree": 8, "too_close_to_tell": 2}, "mean_difference": 2.96, "mean_absolute_difference_as_percent_of_the_mean_size": 23.6, "mean_absolute_difference_in_changes_between_members_as_percent_of_their_mean_size": 41.3}, "r²SCAN with spin–orbit coupling against PBEsol": {"on_each_member's_sign": {"agree": 8, "disagree": 0}, "on_each_pair's_order": {"agree": 22, "disagree": 5, "too_close_to_tell": 1}, "mean_difference": 5.52, "mean_absolute_difference_as_percent_of_the_mean_size": 38.3, "mean_absolute_difference_in_changes_between_members_as_percent_of_their_mean_size": 66.7}}}, {"quantity": "the mean resistivity of a 10 nm square line with diffuse walls at 295 K, in µΩ cm", "methods_and_checks": ["Plane-wave PAW DFT in our DFT code, on perfect crystals, each at its functional's own 0 K lattice. Each film or square line is a flawless single crystal at 295 K, with the bulk's bands, and with walls that are assumed to scatter every electron diffusely. Grain boundaries, liners, surface states and confinement are left out, so the narrowest widths only show that model's limit. It's solved in the relaxation-time approximation, in which each state takes the transport time of the nearest patch of the Fermi surface in the bulk's full Boltzmann solution for scattering by phonons. A mean is over 192 evenly spread orientations, as for long grains in series. This model passed its lab check on elemental metals' films. With diffuse faces the main method differed from 16 measured rises in resistivity of thin single-crystal films, of 6 elemental metals and nearly all from one laboratory, by 39% on average (12 too low), where our limit for passing is 50%, and gave about half of the one magnet's. It differed from 12 less certain values by a factor of 1.5 on average. An earlier study of this model missed a stricter limit on more films. Lines are unchecked. No compound has a firm check."], "members": [{"member": "Cu (fcc), as the reference", "r²SCAN": 8.12, "PBEsol": 8.03, "RPBE": 8.68}, {"member": "HfN (rock salt)", "note": "In RPBE the program warned that its phonons hadn't converged with their meshes.", "r²SCAN": 21.3, "PBEsol": 16.8, "RPBE": 20.1, "r²SCAN with spin–orbit coupling": 22.3}, {"member": "Nb (bcc)", "note": "In r²SCAN, RPBE and r²SCAN with spin–orbit coupling the program warned that its phonons hadn't converged with their meshes.", "r²SCAN": 23.3, "PBEsol": 19.4, "RPBE": 21.4, "r²SCAN with spin–orbit coupling": 23.2}, {"member": "Ta (bcc)", "r²SCAN": 17.9, "PBEsol": 15.9, "RPBE": 18.0, "r²SCAN with spin–orbit coupling": 18.4}, {"member": "Ta2N (anti-CdI2 type)", "r²SCAN": 28.6, "PBEsol": 24.8, "RPBE": 28.1, "r²SCAN with spin–orbit coupling": 31.2}, {"member": "TaC (rock salt)", "note": "In r²SCAN, PBEsol, RPBE and r²SCAN with spin–orbit coupling the program warned that its phonons hadn't converged with their meshes.", "r²SCAN": 27.4, "PBEsol": 21.8, "RPBE": 24.9, "r²SCAN with spin–orbit coupling": 28.6}, {"member": "TaN (WC type)", "r²SCAN": 309.0, "PBEsol": 224.0, "RPBE": 261.0, "r²SCAN with spin–orbit coupling": 809.0}, {"member": "Ti (hcp)", "note": "Its lattice has imaginary harmonic phonons at 295 K in r²SCAN, of up to 1.9i meV. Whether the real crystal keeps this structure wasn't calculated.", "PBEsol": 59.0, "RPBE": 56.2}, {"member": "TiC (rock salt)", "r²SCAN": 35.1, "PBEsol": 35.9, "RPBE": 37.5}, {"member": "TiN (rock salt)", "r²SCAN": 21.9, "PBEsol": 19.2, "RPBE": 23.5}, {"member": "WC (WC type)", "r²SCAN": 41.1, "PBEsol": 36.0, "RPBE": 40.6, "r²SCAN with spin–orbit coupling": 47.4}, {"member": "ZrN (rock salt)", "note": "In r²SCAN, RPBE and r²SCAN with spin–orbit coupling the program warned that its phonons hadn't converged with their meshes.", "r²SCAN": 20.3, "PBEsol": 17.0, "RPBE": 20.1, "r²SCAN with spin–orbit coupling": 20.4}], "agreement": {"margin": 0.2, "RPBE against PBEsol": {"on_each_member's_sign": {"agree": 12, "disagree": 0}, "on_each_pair's_order": {"agree": 63, "disagree": 0, "too_close_to_tell": 3}, "mean_difference": 5.19, "mean_absolute_difference_as_percent_of_the_mean_size": 13.6, "mean_absolute_difference_in_changes_between_members_as_percent_of_their_mean_size": 16.7}, "r²SCAN against PBEsol": {"on_each_member's_sign": {"agree": 11, "disagree": 0}, "on_each_pair's_order": {"agree": 52, "disagree": 0, "too_close_to_tell": 3}, "mean_difference": 10.5, "mean_absolute_difference_as_percent_of_the_mean_size": 26.6, "mean_absolute_difference_in_changes_between_members_as_percent_of_their_mean_size": 37.6}, "r²SCAN with spin–orbit coupling against PBEsol": {"on_each_member's_sign": {"agree": 8, "disagree": 0}, "on_each_pair's_order": {"agree": 27, "disagree": 0, "too_close_to_tell": 1}, "mean_difference": 78.1, "mean_absolute_difference_as_percent_of_the_mean_size": 166.3, "mean_absolute_difference_in_changes_between_members_as_percent_of_their_mean_size": 261.5}}}]}